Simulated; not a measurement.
{"formula": "Rb2TiTeSeS", "space_group": "C2/m", "property": "Bader charges", "method": {"name": "r²SCAN+rVV10, with Bader's analysis of the density", "program": "our DFT code", "known_error": "In our tests on over 100 crystals, our DFT code's and VASP's mean charges of an element differed by 0.01 e in the median, and by about 0.3 e at most, in perchlorates, where our DFT code's match a calculation with all the electrons."}, "notes": ["A Bader charge is not an oxidation state: in a salt it's usually smaller, and in an alloy it also counts how the atoms share the space.", "Our own script averages the atoms' charges, and gives any maximum of the density on a bond between two like atoms of a non-metal or metalloid to those atoms.", "The values leave out spin–orbit coupling.", "The remaining notes are on the crystal's structure and ground state.", "Without spin–orbit coupling, a narrow gap in r²SCAN+rVV10 of a compound of Sb, Te, Hg or Tl can be too wide as well as too narrow."], "values": {"mean_charges_e": {"Rb": 0.82, "Ti": 1.66, "Te": -1.05, "Se": -1.09, "S": -1.15}, "mean_basin_volumes_Å3": {"Rb": 30.2, "Ti": 11.3, "Te": 55.8, "Se": 41.8, "S": 41.7}}, "structure": {"cell": {"a": 13.895, "b": 7.224, "c": 10.152, "beta": 124.1}, "sites": [["Rb", "4i", 0.0722, 0, 0.3644], ["Rb", "4i", 0.2918, 0, 0.1579], ["Ti", "4i", 0.3799, 0, 0.8215], ["Te", "4i", 0.3846, 0, 0.573], ["Se", "4g", 0, 0.2462, 0], ["S", "4i", 0.2048, 0, 0.7724]], "relaxed_in": "r²SCAN+rVV10", "starting_structure": "a calculated one from the Open Quantum Materials Database"}, "ground_state": {"method": "r²SCAN+rVV10", "program": "our DFT code", "energy_above_hull_meV_per_atom": 63, "magnetic_order": "none"}, "notes_on_the_results": {"notes": ["The remaining notes are on the crystal's structure and ground state.", "The crystal's relaxation began in space group P-1 with 12 atoms in the primitive cell, and ended within 0.03 Å of the higher symmetry of space group C2/m."]}, "run_times": {"this_property": ["Our DFT code, r²SCAN+rVV10 single point with Bader charges (12 atoms, 100 k-points): 24 s on 16 vCPUs (Intel Xeon)."]}}